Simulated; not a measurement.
{"formula": "V3NiAu", "space_group": "I4mm", "property": "magnetic ground state among collinear orders", "method": {"name": "r²SCAN", "program": "dft", "known_error": "On metals of V to Ni other than oxides and halides in our tests, it told rightly whether a magnet has a net moment or is an antiferromagnet in 82 of 96, made strong magnets' net moments 14% too large on average, and gave moments to 13 of 22 that have no magnetic order. Its competing phases and elements may have used any of our builds. Put on one zero, their energies agreed within 0.13 meV per atom in nine of ten, but about one magnetic run in fifty ended in another state."}, "notes": ["The moments are spins alone, and a site's is that within a sphere whose radius is about 0.4 of its atom's shortest bond.", "A label such as V1 counts that element's sites, in the structure's order.", "The values with spin–orbit coupling rest on a further run, with no atom moved and the spins started along c. All the others leave it out.", "Plain r²SCAN's moments in the antiferromagnetic metals that we tested were about right where the measured ones are large, but 1 to 2 μB too high where those are about 2 μB or less. Plain r²SCAN also gives moments, small or large, to many metals that have no magnetic order."], "caution": "Some of these results are doubtful; see the notes after them.", "values": {"magnetic_order": "antiferromagnetic", "kind_of_order_is_decided_in_this_method": true, "net_moment_μB_per_formula_unit": 0.0, "site_moments_μB": {"V1": [1.21, -1.21], "V2": [0.74, -0.74], "Ni": [0.1, -0.1]}, "with_spin_orbit": {"sizes_of_spin_moments_μB": {"V": {"from": 0.03, "to": 1.2}}}, "without_it_on_the_same_k_points": {"sizes_of_spin_moments_μB": {"V": {"from": 0.03, "to": 1.23}}}, "list_of_orders": [{"order": "the ground state's order (spins opposed in all of the V1–V2 pairs at 2.82 Å)", "energy_meV_per_magnetic_atom": -10.7}, {"order": "no moments", "energy_meV_per_magnetic_atom": 0}]}, "structure": {"cell": {"a": 3.04, "c": 14.673}, "sites": [["V", "2a", 0, 0, 0], ["V", "2a", 0, 0, 0.1947], ["V", "2a", 0, 0, 0.5945], ["Ni", "2a", 0, 0, 0.7769], ["Au", "2a", 0, 0, 0.3871]], "relaxed_in": "r²SCAN", "starting_structure": "a calculated one from the Open Quantum Materials Database"}, "ground_state": {"method": "r²SCAN", "program": "dft", "energy_above_hull_meV_per_atom": 45}, "notes_on_the_results": {"notes": ["By their coarse meshes of k-points, the list's energies can be several meV off.", "Spins are opposed in all of the V1–V2 pairs at 2.86 Å and in all of the V1–V1 pairs at 3.04 Å.", "This is the lowest state found from nine collinear starts. The list's distances and energies, per magnetic atom, are from rougher runs with fewer k-points, on the structure relaxed from parallel spins. With the two compared states relaxed and with the full k-points, this state lies 14.2 meV per magnetic atom below the state without moments. The atoms that count as magnetic here are 2/3 of the V."]}}